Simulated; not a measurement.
{"formula": "NbCoRuIr", "space_group": "Pmmm", "property": "magnetic moments under pressure", "method": {"name": "r²SCAN, from cells of slightly less and more volume with the shape and atoms relaxed, at 0 K", "program": "dft", "known_error": "In our tests of r²SCAN on three strongly magnetic metals, the net moment's fall with pressure was within 12% of the measured one in two of them, but three times too small in YFe₂, and in 29 crystals whose d ln m/d ln V was 1 or more, another meta-GGA found no magnetic order in half, and typically differed by a factor of two in the rest."}, "notes": ["The values leave out spin–orbit coupling.", "The remaining notes are on the crystal's structure and ground state.", "r²SCAN puts the magnetic metals Cr, Fe and Co too low in energy beside many of their compounds, so one that has been made can seem unstable, most of all where that element is among its competing phases.", "r²SCAN can give a metal moments that are too large, or that the real one lacks, and can choose the wrong order."], "structure": {"cell": {"a": 3.733, "b": 3.856, "c": 3.873}, "sites": [["Nb", "1a", 0, 0, 0], ["Co", "1g", 0, 0.5, 0.5], ["Ru", "1f", 0.5, 0.5, 0], ["Ir", "1d", 0.5, 0, 0.5]], "relaxed_in": "r²SCAN", "starting_structure": "a calculated one from the Alexandria database"}, "values": {"log_moment_slope_with_log_volume": 3.42, "hydrostatic_bulk_modulus_GPa": 255}, "ground_state": {"method": "r²SCAN", "program": "dft", "energy_above_hull_meV_per_atom": 55, "magnetic_order": "antiferromagnetic"}, "notes_on_the_results": {"notes": ["With 2% less and more volume (steps of 0.02 in ln V), and the shape and atoms relaxed, in the same magnetic order, the pressure changes by +5.32 and −4.87 GPa, which is a bulk modulus of 255 GPa. Each 1% of volume changes a by 0.21%, b by 0.46% and c by 0.33%.", "The integral of the spin density's size, which is 0.45 μB per atom, changes by −7.22% when squeezed and by +6.46% when stretched, so d ln m/d ln V is 3.42."]}, "run_times": {"this_property": ["r²SCAN relaxation in a fixed cell, 6 runs (8 atoms, 800 k-points, spin-polarised, 1 step): 19 to 31 s each on 16 vCPUs, summing to 2.3 min."]}}